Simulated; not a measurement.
{"formula": "Ca2Pt5Si2", "space_group": "P4/mmm", "property": "optical response and colour of a metal", "method": {"name": "r²SCAN", "program": "dft", "known_error": "In our tests on 21 metals, its reflectance near 633 nm missed the measured one by 4 percentage points in the median, but by 19 to 28 in copper, TiN and AuAl₂, and in an earlier test by 38 in VN."}, "notes": ["The spectrum is that of independent particles, without local fields or spin–orbit coupling. The free electrons' damping isn't calculated, but taken as 0.1 eV. The transitions between bands are smeared by 0.1 eV, and their lifetimes, which would smooth peaks and dips, are left out.", "A reflectance is a flat surface's at normal incidence, and the colour is that of its mirror reflection in daylight. They and ε are means over polarisations. The film is free-standing and has that mean ε, and the sunlight is AM1.5G. The sphere is far smaller than the wavelength, and a value for a range is a mean over photon energy.", "The lowest plasmon is taken as the first energy at which ε₁ rises through zero with an ε₂ under 2, or under 5 if that zero is sharp. The strongest peak of energy loss can lie far higher. Over 8 eV ε₁ often grazes zero, so the plasmon can be many eV wide, and another zero could have counted. Its energy hasn't been tested against measurement."], "structure": {"cell": {"a": 4.129, "c": 9.022}, "sites": [["Ca", "1a", 0, 0, 0], ["Ca", "1b", 0, 0, 0.5], ["Pt", "1c", 0.5, 0.5, 0], ["Pt", "4i", 0, 0.5, 0.2349], ["Si", "2h", 0.5, 0.5, 0.3644]], "relaxed_in": "r²SCAN", "starting_structure": "a calculated one from the Alexandria database"}, "values": {"unscreened_plasma_energy_of_free_electrons_eV": 3.65, "least_unscreened_plasma_energy_over_polarisations_eV": 3.34, "polarisation_of_plasmon_and_onset": "across c", "lowest_plasmon_eV": 13.28, "interband_onset_eV": null, "reflectance_percent": {"450 nm": 60, "550 nm": 66, "633 nm": 64, "650 nm": 64}, "permittivity_at_633_nm": {"ε1": -7.8, "ε2": 29}, "interband_ε2": {"0.5 eV": 40, "0.75 eV": 44, "1 eV": 39, "1.25 eV": 39, "1.5 eV": 39, "2 eV": 29, "3 eV": 11, "5 eV": 5.7}, "plasmonic_quality_−ε1/ε2_at_633_nm": 0.26, "colour_CIELAB": {"L*": 85, "a*": -2, "b*": 5, "C*": 5}, "sunlight_absorbed_by_an_opaque_piece_percent": 37, "daylight_through_a_10_nm_film_percent": 19, "width_of_hyperbolic_range_eV": 0.0, "absorption_of_a_small_sphere_in_water_um2_per_um3": {"400 to 700 nm": 16, "700 to 1350 nm": 3.7}, "mean_interband_ε2_from_800_to_2500_nm": 40}, "ground_state": {"method": "r²SCAN", "program": "dft", "energy_above_hull_meV_per_atom": 77, "magnetic_order": "none"}, "notes_on_the_results": {"notes": ["The free electrons' plasma energy is 3.65 eV (3.8 across c and 3.3 along c). The plasmon is given for light polarised across c, where the crystal conducts best. That polarisation's ε₁ first rises through zero at 0.58 eV, but with an ε₂ of 45 that is too damped to count as a plasmon. The lowest zero that is sharp, or has little loss, is the plasmon at 13.28 eV.", "For light polarised across c, the ε₂ of the transitions between bands is already over 1 at 0.3 eV, the lowest energy that is looked at, so no onset is given. A clear window, in which it stays under 1 just above the plasmon, is looked for only where the plasmon lies under 5 eV.", "At 633 nm, by axis, ε is −13 + 32i across c and 3.1 + 24i along c. Depending on the polarisation, it reflects 69% across c and 55% along c, a contrast of 14 points.", "The absorption of a small sphere of it in water has no strong, clear peak between 0.5 and 5 eV, but rises to 66 μm² per μm³ by 5 eV. The sphere's plasmon needs ε₁ near −3.5 and a small ε₂.", "From 4.81 eV to 5.44 eV, ε₁ is negative for one polarisation and positive for another, and that is the widest of several such stretches. But to count as hyperbolic it has to be larger in size than ε₂ in both, and no such range is 0.05 eV wide. Within that stretch it comes nearest at 5.24 eV, where ε is −0.24 + 5.7i across c and 0.96 + 4.7i along c."]}, "run_times": {"this_property": ["r²SCAN single point with independent-particle optics (9 atoms, 384 k-points, 192-point k-mesh for the optics, 141 bands, k·p interpolation between the k-points): 74 s on 4 vCPUs (AMD EPYC)."]}}